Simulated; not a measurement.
{"formula": "CaSbAs", "space_group": "Cmcm", "property": "plasma frequency and Fermi velocity", "method": {"name": "r²SCAN+rVV10", "program": "The DFT code and BoltzTraP2 26.3.1", "known_error": "In our tests on 28 metals, its plasma frequencies missed the measured ones by 13% in the median and were mostly too high, most of all in the magnets Fe and FeSn, at 1.7 and 2.6 times the measured."}, "notes": ["The sums over the Fermi surface are at 300 K, without spin–orbit coupling. The plasma frequency is Drude's, unscreened. All electrons are taken to have one mean free path λ, which isn't calculated. Correlations that make electrons heavier are left out."], "caution": "Some of these results are doubtful; see the notes after them.", "structure": {"cell": {"a": 4.306, "b": 16.96, "c": 4.191}, "sites": [["Ca", "4c", 0, 0.0974, 0.25], ["Sb", "4c", 0, 0.7435, 0.25], ["As", "4c", 0, 0.4573, 0.25]], "relaxed_in": "r²SCAN+rVV10", "starting_structure": "a calculated one from the Alexandria database"}, "values": {"plasma_frequency_eV": 5.03, "rms_fermi_velocity_1e5_m_per_s": 8.92, "resistivity_times_mean_free_path_1e-16_ohm_m2": 19.9, "lowest_plasma_frequency_eV": 1.45, "highest_plasma_frequency_eV": 6.08, "resistivity_times_mean_free_path_along_best_axis_1e-16_ohm_m2": 13.7, "resistivity_times_mean_free_path_along_worst_axis_1e-16_ohm_m2": 115}, "ground_state": {"method": "r²SCAN+rVV10", "program": "dft", "energy_above_hull_meV_per_atom": 60, "magnetic_order": "none"}, "notes_on_the_results": {"notes": ["The plasma frequency is 6.08 eV along c, 6.07 along a and 1.45 along b, with a root mean square of 5.03. On their own k-mesh, these sums have 0.31 states per eV and atom at the Fermi level.", "The resistivity times λ is 13.7 × 10⁻¹⁶ Ω m² along c, 14.4 along a and 115 along b, with a harmonic mean of 19.9.", "A check of the slopes at some points suggests that the interpolation makes the plasma frequency about 5% too high."]}, "run_times": {"this_property": ["r²SCAN+rVV10 single point with band energies (6 atoms, 270 k-points, bands at 88 k-points): 9 s on 4 vCPUs (AMD EPYC).", "r²SCAN+rVV10 single point with band energies, 14 runs (6 atoms, 270 k-points): from 8 s (bands at 320 k-points) to 31 s (bands at 2,884 k-points) on 16 vCPUs (AMD EPYC), summing to 3.8 min.", "BoltzTraP2, band interpolation and Boltzmann transport, 4 runs (6 atoms, 4 bands): from 6 s (88 irreducible k-points) to 16 s (1,539 irreducible k-points) on 4 vCPUs (AMD EPYC), summing to 40 s.", "BoltzTraP2, band interpolation and Boltzmann transport, 2 runs (6 atoms, 4 bands): 1.7 min (4,232 irreducible k-points) and 10 min (11,534 irreducible k-points) on 32 vCPUs (AMD EPYC).", "Together these used 7.5 vCPU-hours."]}}